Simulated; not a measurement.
{"formula": "ZnNiGeO4", "space_group": "P4_122", "property": "relaxed structure and formation energy", "method": {"name": "r²SCAN+U (U = 2.4 eV on Ni)", "program": "dft", "known_error": "On oxides and halides with a U in our tests, it missed measured formation enthalpies by 0.03 eV per atom and volumes by 1% on average. Its competing phases and elements may have used any of our builds. Put on one zero, their energies agreed within 0.13 meV per atom in nine of ten, but about one magnetic run in fifty ended in another state."}, "notes": ["A learned potential took the relaxation's first steps, and DFT finished it. No distortion of lower symmetry was looked for, except any that an order of spins or orbitals brings, so the crystal may be unstable against one.", "The hull is built from a list of measured and predicted phases of these elements, in the same method. Most of those were relaxed by a learned potential and then loosely by DFT, which in a few left the potential's cell as it was.", "The energies of the metals with a U, and of O₂, F₂ and Cl₂, each have a shift that is fitted to measured formation enthalpies.", "A label such as O1 counts that element's sites, in the structure's order.", "The formation energy is relative to hcp Zn, Ni's fitted energy, diamond Ge and O₂'s fitted energy.", "Our list of phases has no other structure of this formula, so none was compared.", "Its gap is called direct or indirect in the zone of the magnetic cell, which is twice as large as the crystal's primitive cell and folds its bands.", "In our tests on oxides of divalent Mn or Ni, the gap in r²SCAN with a U was mostly too narrow, by up to 1.8 eV.", "r²SCAN+U can choose the wrong magnetic order, or give one to a crystal that really has none."], "values": {"formation_energy_eV_per_atom": -1.739, "energy_above_hull_meV_per_atom": 0, "band_gap_eV": 2.58, "gap_is_direct": false, "least_direct_gap_eV": 2.64, "density_g_per_cm3": 6.06, "volume_Å3_per_atom": 10.21, "magnetic_order": "antiferromagnetic", "kind_of_order_is_decided_in_this_method": true, "net_moment_μB_per_formula_unit": 0.0, "dimensions_of_bonding": 3, "is_polar": false, "nearest_neighbours_Å": {"Ge–O": 1.86, "Zn–O": 1.95, "Ni–O": 2.03}, "neighbours": {"Zn": "4 O (2 at 1.95 and 2 at 1.99 Å) [ZnO₄ tetrahedron, angles 105 to 112°]", "Ni": "6 O (2 at 2.03, 2 at 2.07 and 2 at 2.09 Å) [NiO₆ octahedron, angles 80 to 102°]", "Ge": "6 O (2 at 1.86, 2 at 1.92 and 2 at 1.95 Å) [GeO₆ octahedron, angles 80 to 95°]", "O1": "1 Ge at 1.86 Å, 1 Zn at 1.95 Å and 2 Ni at 2.03 and 2.07 Å", "O2": "2 Ge at 1.92 and 1.95 Å, 1 Zn at 1.99 Å and 1 Ni at 2.09 Å"}, "shortest_distances_of_other_pairs_Å": {"Ni–Ge": 2.92, "Ni–Ni": 2.93, "Ge–Ge": 2.95, "Zn–Ni": 3.42, "Zn–Ge": 3.43, "Zn–Zn": 3.57}, "lowest_mixture_of_other_formulas": [{"formula": "Ni2GeO4", "space_group": "Fd-3m", "share_of_atoms": 0.5, "formation_energy_eV_per_atom": -1.587, "structure_is_from": "the Materials Project"}, {"formula": "Zn2GeO4", "space_group": "P4_122", "share_of_atoms": 0.5, "formation_energy_eV_per_atom": -1.838, "structure_is_from": "Alexandria"}], "energy_above_that_mixture_meV_per_atom": -27}, "structure": {"cell": {"a": 5.892, "c": 8.237}, "sites": [["Zn", "4c", 0.2478, 0.2478, 0.375], ["Ni", "4a", 0, 0.2507, 0], ["Ge", "4b", 0.5, 0.2463, 0], ["O", "8d", 0.033, 0.2677, 0.7501], ["O", "8d", 0.2684, 0.481, 0.9817]], "relaxed_in": "r²SCAN+U (U = 2.4 eV on Ni)", "before_relaxation": {"source": "a calculated one from the Open Quantum Materials Database", "space_group": "P4_122", "cell": {"a": 5.882, "c": 8.252}, "sites": [["Zn", "4c", 0.2486, 0.2486, 0.375], ["Ni", "4a", 0, 0.2488, 0], ["Ge", "4b", 0.5, 0.2436, 0], ["O", "8d", 0.0305, 0.2648, 0.7521], ["O", "8d", 0.2655, 0.4797, 0.9827]]}}, "notes_on_the_results": {"notes": ["Through its 4 O, Zn shares corners with 6 Ni and 6 Ge. Through its 6 O, Ni shares edges with 2 Ni and 4 Ge, and corners with 6 Zn. Through its 6 O, Ge shares edges with 4 Ni and 2 Ge, and corners with 6 Zn.", "The Zn₂GeO₄ in the mixture lies 8 meV per atom below a measured form, which is in space group R-3 (COD 9014631).", "The relaxed crystal is itself among the listed phases, one from OQMD.", "Occupations of the d shells' natural orbitals, out of 1 for each spin, with U = 2.4 eV on Ni: Ni, majority 1.00 × 5 and minority 1.00 × 2, 0.99, 0.15 × 2."]}, "run_times": {"relaxation_and_ground_state": ["The learned potential PET-OMat, first guess at the structure, which DFT may not use (28 atoms): 9 s on 4 vCPUs (Intel Xeon).", "r²SCAN+U single point, 9 runs: from 11 s (28 atoms, 36 k-points, light settings) to 2.5 min (56 atoms, 96 k-points, spin-polarised) on 4 vCPUs, summing to 6.8 min.", "r²SCAN+U single point, 4 runs (spin-polarised): from 8 s (28 atoms, 36 k-points, light settings) to 18 s (56 atoms, 16 k-points, light settings) on 16 vCPUs (AMD EPYC), summing to 53 s.", "r²SCAN+U relaxation (28 atoms, 36 k-points, spin-polarised, 5 steps): 35 s on 4 vCPUs (AMD EPYC 9R45).", "r²SCAN+U single point with band energies, 3 runs (56 atoms, 96 k-points, spin-polarised): from 84 s (bands at 29 k-points) to 2.9 min (bands at 53 k-points) on 16 vCPUs, summing to 5.8 min.", "Together these used 2.3 vCPU-hours."]}}